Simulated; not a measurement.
{"formula": "AlN", "space_group": "F-43m", "property": "electronic permittivity and Born charges", "method": {"name": "HSE06 perturbation theory, with the ions held, on the structure from r²SCAN", "program": "dft", "known_error": "In our tests of HSE06 on 19 crystals without moments, the electronic permittivity was typically 2% from the measured one, and at worst 35% too low."}, "notes": ["The indices and the reflectance, at normal incidence, hold well below the gap and above the vibrations, and the polarisability is by Clausius and Mossotti's relation.", "The structure's stability wasn't tested in HSE06.", "The remaining notes are on the crystal's structure and ground state.", "The gap in r²SCAN is typically 20 to 30% too narrow, by our tests."], "caution": "The crystal's structure or ground state is in some doubt; see the notes after the results.", "values": {"electronic_permittivity": 4.2, "refractive_index": 2.05, "principal_refractive_indices": [2.049, 2.049, 2.049], "birefringence": 0.0, "reflectance_below_the_gap": 0.118, "electronic_polarisability_Å3_per_formula_unit": 2.57, "electronic_permittivity_tensor": [[4.2, 0, 0], [0, 4.2, 0], [0, 0, 4.2]], "born_charges_e": [{"site": "Al", "mean": 2.56}, {"site": "N", "mean": -2.56}]}, "measured": ["Measured: electronic permittivity 4.2 (zinc blende).", "Measured on AlN (P63mc): refractive index 2.2.", "Measured on AlN (P63mc): refractive index 2.11 (at 1550 nm, 300 K).", "Measured on AlN (P63mc): refractive index 2.15 (infrared)."], "structure": {"cell": {"a": 4.37}, "sites": [["Al", "4a", 0, 0, 0], ["N", "4c", 0.25, 0.25, 0.25]], "relaxed_in": "r²SCAN", "starting_structure": "a calculated one from the Materials Cloud three-dimensional crystals database, as copied in the data set Massive Atomic Diversity"}, "ground_state": {"method": "r²SCAN", "program": "dft", "energy_above_hull_meV_per_atom": 24, "magnetic_order": "none"}, "notes_on_the_results": {"notes": ["The remaining notes are on the crystal's structure and ground state.", "The crystal lies 24 meV per atom above another structure of this formula, a measured one (COD 9008860) in space group P6_3mc."]}, "run_times": {"this_property": ["HSE06 single point (2 atoms, 5×5×5 k-mesh): 2 s on 16 vCPUs (AMD EPYC).", "HSE06 DFPT permittivity and Born charges with their ground state (2 atoms, 5×5×5 k-mesh, 6×6×6 k-mesh for the field's response in a reduced basis, 4×4×4 k-mesh for the exact exchange in that response): 17 s on 16 vCPUs (AMD EPYC).", "Together these used 5.1 vCPU-minutes."]}}